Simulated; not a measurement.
{"formula": "Y2Ag3Cd3", "space_group": "R3m", "property": "relaxed structure and formation energy", "method": {"name": "r²SCAN", "program": "dft", "known_error": "On alloys and other crystals with few anions or none in our tests, it missed measured formation enthalpies by 0.05 eV per atom and volumes by 1.5% on average. Its competing phases and elements may have used any of our builds. Put on one zero, their energies agreed within 0.13 meV per atom in nine of ten, but about one magnetic run in fifty ended in another state."}, "notes": ["A learned potential took the relaxation's first steps, and DFT finished it. No distortion of lower symmetry was looked for, except any that an order of spins or orbitals brings, so the crystal may be unstable against one.", "The hull is built from a list of measured and predicted phases of these elements, in the same method. Most of those were relaxed by a learned potential and then loosely by DFT, which in a few left the potential's cell as it was.", "In our tests the cohesive energies of 22 transition metals missed by 0.4 eV per atom on average, and a compound carries its elements' errors in proportion.", "The states at the Fermi level are averaged over about 0.1 eV.", "A label such as Y1 counts that element's sites, in the structure's order.", "The formation energy is relative to hcp Y (ferromagnetic in r²SCAN, unlike the real metal; the moments lower that metal by about 40 meV per Y atom), fcc Ag and hcp Cd.", "Our list of phases has no other structure of this formula, so none was compared."], "structure": {"cell": {"a": 4.938, "c": 24.186}, "sites": [["Y", "3a", 0, 0, 0], ["Y", "3a", 0, 0, 0.4947], ["Ag", "3a", 0, 0, 0.1238], ["Ag", "3a", 0, 0, 0.3708], ["Ag", "3a", 0, 0, 0.8731], ["Cd", "3a", 0, 0, 0.2462], ["Cd", "3a", 0, 0, 0.6216], ["Cd", "3a", 0, 0, 0.7484]], "relaxed_in": "r²SCAN", "before_relaxation": {"source": "a calculated one from the Alexandria database", "space_group": "R3m", "cell": {"a": 4.989, "c": 24.302}, "sites": [["Y", "3a", 0, 0, 0], ["Y", "3a", 0, 0, 0.4947], ["Ag", "3a", 0, 0, 0.124], ["Ag", "3a", 0, 0, 0.3703], ["Ag", "3a", 0, 0, 0.8729], ["Cd", "3a", 0, 0, 0.2462], ["Cd", "3a", 0, 0, 0.6221], ["Cd", "3a", 0, 0, 0.7485]]}}, "values": {"formation_energy_eV_per_atom": -0.301, "energy_above_hull_meV_per_atom": 2, "cohesive_energy_eV_per_atom": 2.81, "band_gap_eV": 0.0, "states_at_fermi_level_per_eV_per_atom": 0.51, "unenhanced_sommerfeld_coefficient_mJ_per_K2_per_mol_of_atoms": 1.19, "density_g_per_cm3": 8.18, "volume_Å3_per_atom": 21.28, "magnetic_order": "none", "dimensions_of_bonding": 3, "is_polar": true, "nearest_neighbours_Å": {"Ag–Cd": 2.96, "Y–Ag": 2.99, "Cd–Cd": 3.03}, "neighbours": {"Y1": "5 Ag (4 at 2.99 and 1 at 3.07 Å) and 9 Cd (3 at 3.05, 3 at 3.47 and 3 at 3.54 Å)", "Y2": "7 Ag (3 at 2.99, 1 at 3.00 and 3 at 3.05 Å) and 7 Cd (1 at 3.07, 3 at 3.44 and 3 at 3.51 Å)", "Ag1": "4 Cd (1 at 2.96 and 3 at 3.03 Å), 4 Y at 2.99 Å and 6 Ag (3 at 3.48 and 3 at 3.53 Å)", "Ag2": "4 Y (3 at 2.99 and 1 at 3.00 Å), 7 Cd (1 at 3.01, 3 at 3.05 and 3 at 3.48 Å) and 3 Ag at 3.53 Å", "Ag3": "7 Cd (3 at 3.01, 1 at 3.02 and 3 at 3.47 Å), 4 Y (3 at 3.05 and 1 at 3.07 Å) and 3 Ag at 3.48 Å", "Cd1": "5 Ag (1 at 2.96 and 4 at 3.01 Å), 3 Cd at 3.03 Å and 6 Y (3 at 3.51 and 3 at 3.54 Å)", "Cd2": "4 Cd (3 at 3.03 and 1 at 3.07 Å), 4 Y (3 at 3.05 and 1 at 3.07 Å) and 6 Ag (3 at 3.47 and 3 at 3.48 Å)", "Cd3": "7 Ag (1 at 3.02, 3 at 3.03 and 3 at 3.05 Å), 1 Cd at 3.07 Å and 6 Y (3 at 3.44 and 3 at 3.47 Å)"}, "lowest_mixture_of_other_formulas": [{"formula": "YAgCd2", "space_group": "F-43m", "share_of_atoms": 0.5, "formation_energy_eV_per_atom": -0.312, "structure_is_from": "OQMD"}, {"formula": "Y4Ag10Cd3", "space_group": "Cmce", "share_of_atoms": 0.425, "formation_energy_eV_per_atom": -0.279, "structure_is_by_analogy": true}, {"formula": "YCd2", "space_group": "P6/mmm", "share_of_atoms": 0.075, "formation_energy_eV_per_atom": -0.384, "structure_is_from": "the Materials Project"}], "energy_above_that_mixture_meV_per_atom": 2}, "notes_on_the_results": {"notes": ["The relaxed crystal is itself among the listed phases, one from Alexandria.", "No lower state came from starting with parallel or opposed spins."]}, "run_times": {"relaxation_and_ground_state": ["The learned potential PET-MAD, first guess at the structure, which DFT may not use (8 atoms): 10 s on 4 vCPUs (Intel Xeon).", "r²SCAN single point, 10 runs: from 10 s (8 atoms, 196 k-points, light settings) to 73 s (16 atoms, 98 k-points, spin-polarised, light settings) on 4 vCPUs (Intel Xeon), summing to 4.5 min.", "r²SCAN single point, 2 runs (16 atoms, 128 k-points, spin-polarised, light settings): 32 to 37 s each on 16 vCPUs (Intel Xeon).", "r²SCAN relaxation (8 atoms, 256 k-points, 4 steps): 11 s on 16 vCPUs (Intel Xeon).", "r²SCAN single point with band energies (8 atoms, 256 k-points, bands at 150 k-points): 19 s on 16 vCPUs (Intel Xeon).", "Together these used 45 vCPU-minutes."]}}